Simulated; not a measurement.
{"formula": "Sr3P4O13", "space_group": "P-1", "property": "Seebeck coefficient against doping and temperature", "of": {"carriers": "holes"}, "method": {"name": "Boltzmann equation at a constant relaxation time, on HSE06's bands with spin–orbit coupling, as our own script fitted them to its levels and r²SCAN's", "program": "The DFT code and BoltzTraP2 26.3.1", "known_error": "In our only tests with gaps over 1 eV in r²SCAN, on three oxides and TiCoSb, whose gaps reach 2.2 eV, it fell short of all 14 measured coefficients, typically by a third. Our checks add no k-points between the lines that a note describes, so a value can occasionally be off by several times what they show, above all where many bands cross near an edge, as in a supercell."}, "notes": ["Each mass is that of one parabolic band with as many holes and the same conductivity or Seebeck coefficient.", "While one sign of carrier conducts, the coefficient depends on how the relaxation time changes with energy, and not on its length. The second set of values has scattering in proportion to the density of states, which in doped crystals missed measurements by more, nearly always falling short, and sometimes had the wrong sign.", "The highest power factor is sought among the dopings of 10¹⁷ to 10²¹ per cm³ that give the coefficient the carriers' own sign, and leave the Fermi level within 0.5 eV of the gap.", "Doping only moves the Fermi level in the static crystal's bands, which is crude at 10²¹ per cm³. Phonon drag and polarons are left out, and whether the crystal can be so doped or so heated isn't calculated.", "The remaining notes are on the crystal's structure and ground state.", "The gap in r²SCAN is typically 20 to 30% too narrow, by our tests."], "caution": "Some of these results are doubtful; see the notes after them.", "structure": {"cell": {"a": 7.285, "b": 7.732, "c": 10.184, "alpha": 102.32, "beta": 103.46, "gamma": 94.49}, "sites": [["Sr", "2i", 0.2074, 0.2173, 0.1374], ["Sr", "2i", 0.2528, 0.0223, 0.7591], ["Sr", "2i", 0.2852, 0.7703, 0.376], ["P", "2i", 0.1365, 0.4612, 0.86], ["P", "2i", 0.1698, 0.1914, 0.4884], ["P", "2i", 0.3249, 0.8111, 0.0241], ["P", "2i", 0.361, 0.538, 0.6545], ["O", "2i", 0.0273, 0.1799, 0.5737], ["O", "2i", 0.0442, 0.4864, 0.2141], ["O", "2i", 0.095, 0.129, 0.3325], ["O", "2i", 0.1248, 0.2821, 0.8936], ["O", "2i", 0.1635, 0.9003, 0.9521], ["O", "2i", 0.2349, 0.6027, 1.002], ["O", "2i", 0.2395, 0.4049, 0.5157], ["O", "2i", 0.2935, 0.4669, 0.7743], ["O", "2i", 0.3163, 0.7202, 0.6418], ["O", "2i", 0.3464, 0.1065, 0.5433], ["O", "2i", 0.3772, 0.8851, 0.181], ["O", "2i", 0.4332, 0.4865, 0.3181], ["O", "2i", 0.4948, 0.808, 0.9633]], "relaxed_in": "r²SCAN", "starting_structure": "a measured one from the Crystallography Open Database"}, "values": {"net_doping_per_cm3": [1e+18, 1e+19, 1e+20, 1e+21], "seebeck_coefficient_microvolt_per_K": {"300 K": [724, 525, 325, 115], "600 K": [754, 556, 357, 153], "900 K": [782, 584, 385, 184]}, "seebeck_coefficient_with_scattering_by_density_of_states_microvolt_per_K": {"300 K": [735, 536, 337, 125], "600 K": [755, 556, 357, 150], "900 K": [776, 577, 378, 175]}, "seebeck_coefficient_by_axis_microvolt_per_K": {"best conducting": {"300 K": [723, 525, 325, 114], "600 K": [748, 550, 350, 144], "900 K": [770, 572, 373, 170]}, "second": {"300 K": [719, 520, 322, 128], "600 K": [796, 598, 400, 207], "900 K": [831, 633, 434, 237]}, "third": {"300 K": [null, null, null, null], "600 K": [867, 669, 472, 282], "900 K": [911, 713, 515, 317]}}, "conductivity_over_relaxation_time_1e18_per_ohm_m_s": {"300 K": [0.0039, 0.039, 0.38, 3.3], "600 K": [0.0025, 0.025, 0.24, 2.1], "900 K": [0.0016, 0.016, 0.16, 1.4]}, "conductivity_over_relaxation_time_by_axis_1e18_per_ohm_m_s": {"best conducting": {"300 K": [0.011, 0.11, 1.1, 9.4], "600 K": [0.0067, 0.067, 0.66, 5.6], "900 K": [0.0042, 0.042, 0.42, 3.6]}, "second": {"300 K": [0.00068, 0.0068, 0.066, 0.54], "600 K": [0.0005, 0.005, 0.049, 0.46], "900 K": [0.00041, 0.0041, 0.041, 0.39]}, "third": {"300 K": [null, null, null, null], "600 K": [0.00018, 0.0018, 0.018, 0.19], "900 K": [0.00022, 0.0022, 0.022, 0.22]}}, "fermi_level_below_the_valence_band_top_eV": {"300 K": [-0.18, -0.12, -0.06, 0.01], "600 K": [-0.39, -0.27, -0.15, -0.02], "900 K": [-0.62, -0.45, -0.27, -0.08]}, "conductivity_mass_in_electron_masses": {"300 K": [7.2, 7.2, 7.3, 8.4], "600 K": [11, 11, 12, 14], "900 K": [17, 17, 18, 20]}, "seebeck_mass_in_electron_masses": {"300 K": [5.9, 5.9, 5.8, 4.3], "600 K": [3.8, 3.8, 3.7, 3.1], "900 K": [3.1, 3.1, 3.1, 2.8]}, "highest_power_factor_over_relaxation_time_1e10_W_per_m_K2_s": {"300 K": 6.0, "600 K": 5.3, "900 K": 4.8}, "doping_at_that_power_factor_per_cm3": {"300 K": 4e+20, "600 K": 6e+20, "900 K": 8e+20}, "seebeck_coefficient_at_that_power_factor_microvolt_per_K": {"300 K": 199, "600 K": 202, "900 K": 201}, "gap_of_these_bands_eV": 7.25}, "ground_state": {"method": "r²SCAN", "program": "dft", "energy_above_hull_meV_per_atom": 0, "magnetic_order": "none"}, "notes_on_the_results": {"notes": ["The holes are so heavy that they may hop rather than move in bands, which the calculation assumes.", "The bands are r²SCAN's, corrected by a fit to HSE06's own levels at 37 k-points. Near the edges the fit misses a point that is left out of it by about 2 meV, on average.", "The bands have a gap of 7.25 eV, against a gap of 6.14 eV in r²SCAN with spin–orbit coupling.", "Within 0.3 eV of their top, the valence bands have maxima at Γ (one valley), at the zone-boundary point k = (0.5, 0.5, −0.5) (one valley, 0.18 eV lower), at a point near k = (−0.45, 0.08, 0.23) (2 valleys, 0.20 eV lower) and at Γ (one valley, 0.26 eV lower). Here k is in the reciprocal axes of the conventional cell. Valleys with a barrier of under 15 meV between them count as one. Where two bands cross, the interpolation can make the crossing look like a valley.", "The sums count the calculated bands' states within 1.2 eV of the band edges, with BoltzTraP2's limit on the Fermi function's argument (fd._FD_XMAX) set to 60. For the second set, our script finds the mean squared velocity at each energy in bins of 0.005 meV, on up to eight randomly shifted k-meshes.", "BoltzTraP2 interpolated the bands from 484 k-points that symmetry leaves distinct, and misses further points near the edges by about 1 meV. The crystal's lattice planes lie up to 9.6 Å apart, so each k-point near a band edge was put on a line of 12 across the zone, at right angles to those planes. As a check, the sums were repeated with lines of half as many, and with a Fourier series that is smoother from one line to the next, each time with other random shifts. That changes the given tables of Seebeck coefficients and conductivities by 4% or less, with a coefficient's size taken as at least 86 μV/K and at most 500. The values along an axis are null wherever it conducts under 2% as well as the best, since the fit's errors of a few meV can exceed the bands' own dispersion along it.", "The values without an axis are for grains of all orientations side by side. In so low a symmetry the axes are the conductivity's principal ones, which are found anew at each doping and temperature. It can conduct under 5% as well along the third as it does at best, so the coefficient there is of little use."]}, "run_times": {"this_property": ["r²SCAN+SOC single point with band energies, 5 runs (40 atoms, 24 k-points): from 43 s (bands at 7 k-points) to 2.1 min (bands at 53 k-points) on 16 vCPUs (AMD EPYC), summing to 7.4 min.", "Gaussian-process model of a hybrid's correction to the bands, 3 runs: 1 s each on 4 vCPUs (AMD EPYC), summing to 3 s.", "HSE06+SOC single point with band energies, 5 runs (40 atoms, 12 k-points, bands at 6 k-points, light settings): 3.5 to 7.0 min each on 8 vCPUs (AMD EPYC), summing to 28 min.", "r²SCAN+SOC single point with band energies, 6 runs (40 atoms, 24 k-points): from 2.2 min to 6.1 min (both of those: bands at 60 k-points) on 16 vCPUs (Intel Xeon), summing to 21 min.", "BoltzTraP2, band interpolation and Boltzmann transport, 3 runs (40 atoms, 20 bands): from 31 s (484 irreducible k-points) to 35 s (259 irreducible k-points) on 4 vCPUs, summing to 1.7 min.", "BoltzTraP2, band interpolation and search for valleys (40 atoms, 20 bands, 128 irreducible k-points): 4 s on 4 vCPUs (Intel Xeon).", "Together these used 12 vCPU-hours."]}}